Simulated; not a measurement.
{"formula": "SiC", "space_group": "F-43m", "property": "a dopant's or impurity's charge states, levels and formation energy", "of": {"defect": "H on C's site"}, "series": ["Guests on C's site in SiC (F-43m)", "H on C's site in different crystals"], "results": {"r²SCAN": {"method": {"name": "r²SCAN supercell at one k-point, searched from several starting structures in PBEsol, corrected for its size, and set against HSE06's band edges, with the energies of the states that are stable or nearly so from a larger supercell of 144 atoms", "program": "VASP 6.6.1 for the supercells and the alignment of the band edges, and our DFT code for the host's permittivities, gap in HSE06 and competing phases, with our own scripts for the search, the relaxations and the size correction", "known_error": "As it's run here, against 16 measured levels of s and p elements on a site (12 in Si or Ge), this method was 0.09 eV off on average, or 7% of the gap (34% at worst), where guessing mid-gap is 31% off. That passed our mark. It gave no value for 2 more. The tests of the method as it's run here weren't blind: the calculation, and our rules for which values count, were refined after results on those cases had been seen, though nothing was fitted to them. Formation energies were checked only for 8 interstitial 3d metals in Si, and were 0.43 eV (16%) from measured ones on average, and mostly too low.", "formation_energies": "They are VASP's, all lowered by 0.05 eV, which is our DFT code's difference from it on single points at a charge of +1, each with its own elements. That is because VASP's PAW files here are lighter."}, "values": {"host_band_gap_in_HSE06_eV": 2.23, "stable_charges": [3, 1, 0], "further_charges_may_be_stable": true, "transition_levels": [{"charges": "+3/+1", "above_valence_band_eV": 0.94, "below_conduction_band_eV": 1.28}, {"charges": "+1/0", "above_valence_band_eV": 2.09, "below_conduction_band_eV": 0.14}], "formation_energy_with_fermi_level_at_valence_band_top_eV": {"+3": 1.05, "+2": 2.0, "+1": 2.94, "0": 5.03, "-1": 7.77}, "formation_energy_with_fermi_level_in_mid_gap_eV": 4.05, "growth_for_these_energies": {"favours_the_defect": "most", "chemical_potentials_from_elements_at_0_K_eV": {"H": -0.71, "C": -0.59}, "in_equilibrium_with": ["H₂ gas at 1000 K and 1 bar", "elemental Si"]}, "unpaired_electrons": {"+3": 0, "+1": 0, "0": 1}, "capture_of_a_carrier": {"charge_before": 3, "captures": "electron", "zero_phonon_line_eV": 1.28, "relaxation_energy_eV": 0.59, "mean_phonon_energy_meV": 49, "huang_rhys_factor": 11.9, "classical_barrier_to_nonradiative_capture_eV": 0.2, "emission_peak_if_radiative_eV": 0.69, "emission_width_at_300_K_eV": 0.47}}, "bader_charges": {"method": "Bader's partition of r²SCAN's density in our DFT code, on VASP's structures and spins, in units of e. They are usually much smaller than formal charges.", "by_the_cell's_charge": {"+3": {"guest": -0.57, "atom_that_it_replaces": -2.89, "nearest_neighbours": [{"element": "Si", "count": 4, "mean_charge": 2.71, "in_the_perfect_crystal": 2.89}]}, "+1": {"guest": -0.8, "atom_that_it_replaces": -2.89, "nearest_neighbours": [{"element": "Si", "count": 2, "mean_charge": 2.78, "in_the_perfect_crystal": 2.89}]}, "0": {"guest": -0.81, "atom_that_it_replaces": -2.89, "nearest_neighbours": [{"element": "Si", "count": 2, "mean_charge": 2.56, "in_the_perfect_crystal": 2.89}]}}}, "second_code": {"method": "Our DFT code repeated the stable states in r²SCAN as single points on VASP's structures and spins, with its own PAW files and its own energies of the elements. It then searched each for a lower electronic state, with the spin free and the atoms held. The structures, the band edges, any change in a larger supercell and any hydrogen-like estimate are taken from the first calculation, so those aren't checked.", "levels_above_valence_band": {"(+3/+1)": {"VASP_eV": 0.94, "dft_eV": 0.97, "difference_as_percent_of_the_gap": 1.2}, "(+1/0)": {"VASP_eV": 2.09, "dft_eV": 2.1, "difference_as_percent_of_the_gap": 0.5}}, "formation_energy_from_the_elements_in_mid_gap": {"VASP_eV": 3.98, "dft_eV": 3.93, "difference_as_percent": -1.2}, "search_by_charge": {"+3": "It found no state more than 0.05 eV lower.", "+1": "It found no state more than 0.05 eV lower.", "0": "It found no state more than 0.05 eV lower."}}, "g0w0": {"method": "Our DFT code ran G₀W₀ from r²SCAN, without spin–orbit coupling, on the host's own cell, with a k-mesh of 6×6×6, and on the defect's closed shells, with the supercell's 72 sites and one k-point. A closed shell's quasiparticle gives the level with the atoms held, and our own code corrects that for the cell's size, taking its charge as a point. VASP's energy of the relaxation that follows is added where an electron leaves, and subtracted where one arrives. A level that takes several electrons at once is the mean of its steps. These levels weren't converged in the cell's size or checked against measurements, and a d or f level can depend strongly on the functional from which G₀W₀ starts.", "host's_gap_eV": 2.59, "levels": {"(+3/+1)": {"r²SCAN's_level_as_percent_of_HSE06's_gap": 42, "G₀W₀'s_level_above_its_valence_band_eV": 0.94, "as_percent_of_its_gap": 36, "steps": [{"from_charge": 3, "to_charge": 2, "G₀W₀'s_level_with_the_atoms_held_eV": 1.5, "r²SCAN's_relaxation_energy_eV": 0.59, "change_in_a_larger_supercell_eV": 0.07}, {"from_charge": 1, "to_charge": 2, "G₀W₀'s_level_with_the_atoms_held_eV": 0.07, "r²SCAN's_relaxation_energy_eV": 0.78, "change_in_a_larger_supercell_eV": 0.04}]}, "(+1/0)": {"r²SCAN's_level_as_percent_of_HSE06's_gap": 94, "G₀W₀'s_level_above_its_valence_band_eV": 2.2, "as_percent_of_its_gap": 85, "steps": [{"from_charge": 1, "to_charge": 0, "G₀W₀'s_level_with_the_atoms_held_eV": 2.56, "r²SCAN's_relaxation_energy_eV": 0.35}]}}}}, "HSE06": {"method": {"name": "HSE06 supercell at one k-point, with the atoms relaxed from where r²SCAN left them after a search in PBEsol, and corrected for its size, with r²SCAN's changes of energy in a larger supercell of 144 atoms", "program": "Our DFT code, after the semilocal runs in VASP 6.6.1, with our own scripts for the search, the relaxations and the size correction", "known_error": "As it's run here, against 18 measured levels of s and p elements on a site (13 in Si or Ge), this method was 0.08 eV off on average, or 9% of the gap (36% at worst), and mostly too high, where guessing mid-gap is 32% off. That passed our mark. The tests of the method as it's run here weren't blind: the calculation, and our rules for which values count, were refined after results on those cases had been seen, though nothing was fitted to them."}, "values": {"host_band_gap_eV": 2.23, "stable_charges": [3, 1, 0], "further_charges_may_be_stable": true, "transition_levels": [{"charges": "+3/+1", "above_valence_band_eV": 0.89, "below_conduction_band_eV": 1.34}, {"charges": "+1/0", "above_valence_band_eV": 2.04, "below_conduction_band_eV": 0.18}]}}, "DD-RSH-CAM": {"method": {"name": "DD-RSH-CAM supercell at one k-point, with the atoms relaxed from where r²SCAN left them after a search in PBEsol, and corrected for its size, with r²SCAN's changes of energy in a larger supercell of 144 atoms", "program": "Our DFT code, after the semilocal runs in VASP 6.6.1, with our own scripts for the search, the relaxations and the size correction", "known_error": "As it's run here, against 16 measured levels of s and p elements on a site (13 in Si or Ge), this method was 0.10 eV off on average, or 10% of the gap (42% at worst), and mostly too high, where guessing mid-gap is 31% off. That passed our mark. It gave no value for 2 more. The tests of the method as it's run here weren't blind: the calculation, and our rules for which values count, were refined after results on those cases had been seen, though nothing was fitted to them."}, "values": {"host_band_gap_eV": 2.44, "stable_charges": [3, 1, 0], "further_charges_may_be_stable": true, "transition_levels": [{"charges": "+3/+1", "above_valence_band_eV": 1.03, "below_conduction_band_eV": 1.41}, {"charges": "+1/0", "above_valence_band_eV": 2.19, "below_conduction_band_eV": 0.25}]}}}, "formation_energy_from_the_elements_in_mid_gap": {"about": "The guest comes from its element at 0 K, and any atom that it replaces returns to its own, so no compound limits their chemical potentials. The Fermi level is in the middle of HSE06's gap, and each method has its own lowest charge there. The elements have r²SCAN's structures and magnetic orders in each method, but for weak moments and moves worth under 0.05 eV, and any change that r²SCAN found in a larger supercell is added in each. Unless it's noted otherwise, the r²SCAN and rev-vdW-DF2 values are VASP's, shifted by our DFT code's difference from it on single points in r²SCAN. The HSE06 value comes from the same code and supercells as its levels, with no dispersion forces. The rev-vdW-DF2 value comes from single points in VASP on r²SCAN's structures and spins, at each charge within 0.5 eV of the lowest in r²SCAN. HSE06's and rev-vdW-DF2's formation energies haven't been checked against measurements.", "r²SCAN": {"program": "VASP, shifted towards our DFT code", "charge": 1, "energy_eV": 3.93}, "HSE06": {"program": "our DFT code", "charge": 1, "energy_eV": 4.01, "by_charge_with_fermi_level_at_valence_band_top_eV": {"+3": 1.11, "+1": 2.89, "0": 4.94}}, "rev-vdW-DF2": {"program": "VASP, shifted towards our DFT code", "charge": 1, "energy_eV": 3.61}, "agreement": {"on_the_sign": "they agree", "spread_eV": 0.4, "spread_as_percent_of_the_mean_size": 10}}, "explaining_quantities": {"about": "These are for the first supercell, and the charges that came out stable, except those whose energy is only an estimate. Each functional relaxes from the last one's structure, and stops once it's predicted to gain under 8 meV more (16 in r²SCAN, after its first step), so distances may be a few hundredths of an Å off its own minimum, or still the last one's. One k-point can split bonds that should be equal, by as much as 6% for a soft centre in a narrow gap, and so a splitting of that size doesn't show a real distortion. A guest's move off its site may be false too. Orbitals are Kohn–Sham ones at the supercell's one k-point, which misses the band edges, and count from that functional's own valence-band top with no correction for the cell's charge, so they aren't transition levels. The nearest atoms needn't all be bonded.", "host_band_edges_on_r²SCAN's_structure_with_the_mean_potentials_aligned": {"r²SCAN": {"valence_band_top_eV": 0.0, "conduction_band_bottom_eV": 1.72}, "HSE06": {"valence_band_top_eV": -0.49, "conduction_band_bottom_eV": 1.74}}, "host_static_permittivity_in_r²SCAN_principal_values": [9.9, 9.9, 9.9], "r²SCAN": {"moments_and_shares": "within VASP's atomic spheres", "nearest_atoms_of_the_replaced_atom_Å": {"Si": [1.89, 1.89, 1.89, 1.89]}, "by_charge": {"+3": {"nearest_atoms_Å": {"Si": [2.31, 2.32]}, "guest_off_its_site_Å": 0.21, "largest_move_of_a_host_atom_Å": 0.3, "the_cell's_moment_μB": 0, "highest_filled_orbital": {"eV": -0.39, "percent_on_the_guest": 0}, "lowest_empty_orbital": {"eV": 1.75, "percent_on_the_guest": 2}}, "+1": {"no_atom_moved_in_this_functional": true, "nearest_atoms_Å": {"Si": [1.62, 1.68], "C": [2.48, 2.51]}, "guest_off_its_site_Å": 1.03, "largest_move_of_a_host_atom_Å": 0.21, "the_cell's_moment_μB": 0, "highest_filled_orbital": {"eV": 0.32, "percent_on_the_guest": 7}, "lowest_empty_orbital": {"eV": 2.05, "percent_on_the_guest": 2}}, "0": {"no_atom_moved_in_this_functional": true, "nearest_atoms_Å": {"Si": [1.61, 1.67, 2.52, 2.53]}, "guest_off_its_site_Å": 0.94, "largest_move_of_a_host_atom_Å": 0.18, "the_cell's_moment_μB": 1, "moment_on_the_guest_μB": -0.01, "highest_filled_orbital": {"eV": 1.54, "percent_on_the_guest": 2}, "lowest_empty_orbital": {"eV": 2.36, "percent_on_the_guest": 2}}}}, "HSE06": {"moments_and_shares": "Hirshfeld's and Voronoi's, in our DFT code", "nearest_atoms_of_the_replaced_atom_Å": {"Si": [1.89, 1.89, 1.89, 1.89]}, "by_charge": {"+3": {"nearest_atoms_Å": {"Si": [1.94, 2.31, 2.31]}, "guest_off_its_site_Å": 0.2, "largest_move_of_a_host_atom_Å": 0.31, "the_cell's_moment_μB": 0, "highest_filled_orbital": {"eV": -0.4, "percent_on_the_guest": 0}, "lowest_empty_orbital": {"eV": 2.36, "percent_on_the_guest": 8}}, "+1": {"nearest_atoms_Å": {"Si": [1.61, 1.68], "C": [2.48, 2.5]}, "guest_off_its_site_Å": 1.04, "largest_move_of_a_host_atom_Å": 0.22, "the_cell's_moment_μB": 0, "highest_filled_orbital": {"eV": 0.41, "percent_on_the_guest": 9}, "lowest_empty_orbital": {"eV": 2.69, "percent_on_the_guest": 9}}, "0": {"nearest_atoms_Å": {"Si": [1.61, 1.67, 2.52, 2.53]}, "guest_off_its_site_Å": 0.94, "largest_move_of_a_host_atom_Å": 0.19, "the_cell's_moment_μB": 1, "moment_on_the_guest_μB": 0.04, "highest_filled_orbital": {"eV": 1.74, "percent_on_the_guest": 14}, "lowest_empty_orbital": {"eV": 2.88, "percent_on_the_guest": 7}}}}, "DD-RSH-CAM": {"moments_and_shares": "Hirshfeld's and Voronoi's, in our DFT code", "nearest_atoms_of_the_replaced_atom_Å": {"Si": [1.89, 1.89, 1.89, 1.89]}, "by_charge": {"+3": {"no_atom_moved_in_this_functional": true, "nearest_atoms_Å": {"Si": [2.31, 2.32]}, "guest_off_its_site_Å": 0.21, "largest_move_of_a_host_atom_Å": 0.3, "the_cell's_moment_μB": 0, "highest_filled_orbital": {"eV": -0.41, "percent_on_the_guest": 0}, "lowest_empty_orbital": {"eV": 2.6, "percent_on_the_guest": 8}}, "+1": {"nearest_atoms_Å": {"Si": [1.61, 1.68], "C": [2.48, 2.5]}, "guest_off_its_site_Å": 1.04, "largest_move_of_a_host_atom_Å": 0.22, "the_cell's_moment_μB": 0, "highest_filled_orbital": {"eV": 0.44, "percent_on_the_guest": 10}, "lowest_empty_orbital": {"eV": 2.95, "percent_on_the_guest": 8}}, "0": {"nearest_atoms_Å": {"Si": [1.61, 1.67, 2.53, 2.53]}, "guest_off_its_site_Å": 0.94, "largest_move_of_a_host_atom_Å": 0.19, "the_cell's_moment_μB": 1, "moment_on_the_guest_μB": 0.04, "highest_filled_orbital": {"eV": 1.76, "percent_on_the_guest": 14}, "lowest_empty_orbital": {"eV": 3.13, "percent_on_the_guest": 7}}}}}, "structure": {"host": {"relaxed_in": "r²SCAN", "relaxed_by": "our DFT code", "cell": {"a": 4.357}, "sites": [["Si", "4a", 0, 0, 0], ["C", "4c", 0.25, 0.25, 0.25]], "starting_structure": "a measured one from the Crystallography Open Database"}, "defect_in_r²SCAN": {"supercell_vectors_Å": [[0.0, -4.357, 8.713], [8.713, 0.0, 4.357], [-4.357, 8.713, 0.0]], "the_16_nearest_atoms_from_the_guest_by_charge_Å": {"+3": [["Si", 1.01, -1.18, 1.18], ["Si", 1.02, 1.24, -1.24], ["Si", -1.47, 1.29, 1.24], ["Si", -1.47, -1.24, -1.29], ["C", 1.97, 0.03, 2.15], ["C", 1.97, -2.15, -0.04], ["C", 1.97, 2.2, -0.01], ["C", 1.97, 0.01, -2.2], ["C", -0.22, -2.15, 2.14], ["C", -0.19, 2.2, 2.16], ["C", -0.2, -2.16, -2.2], ["C", -0.22, 2.19, -2.19], ["C", -2.38, -2.16, -0.01], ["C", -2.38, 0.01, 2.16], ["C", -2.38, 2.19, -0.04], ["C", -2.38, 0.03, -2.2]], "+1": [["Si", 0.25, 1.15, -1.11], ["Si", 0.21, -1.16, 1.2], ["C", 1.2, -0.02, -2.17], ["C", 1.18, -2.21, 0.04], ["C", 1.19, 2.21, 0.06], ["C", 1.18, 0.0, 2.25], ["Si", -2.23, -1.03, -0.96], ["Si", -2.23, 1.0, 1.08], ["Si", 2.27, -1.1, -1.05], ["Si", 2.26, 1.09, 1.14], ["C", -1.04, -2.11, -2.06], ["C", -1.02, 2.13, -2.08], ["C", -1.03, 2.1, 2.17], ["C", -1.03, -2.14, 2.19], ["C", 3.33, 0.0, 0.05], ["Si", 0.06, -1.08, -3.22]], "0": [["Si", 1.13, 1.12, -0.27], ["Si", -1.19, -1.15, -0.24], ["Si", -1.03, 0.93, 2.11], ["Si", 0.95, -0.99, 2.12], ["C", -0.03, 2.19, -1.28], ["C", 2.18, -0.02, -1.3], ["C", -0.04, -2.22, -1.26], ["C", -2.25, -0.02, -1.28], ["Si", -1.13, 1.07, -2.33], ["Si", 1.06, -1.12, -2.34], ["C", 2.06, -2.11, 0.95], ["C", -2.13, 2.07, 0.95], ["C", 2.13, 2.16, 0.94], ["C", -2.21, -2.22, 0.94], ["Si", 3.21, -1.09, -0.15], ["C", -0.03, -0.03, -3.41]]}}}, "notes": {"on all the methods": ["Charges from +3 to −1 were calculated, in a supercell of 72 atoms whose images lie 9.7 Å apart. There, at one mean-value k-point, away from Γ, VASP relaxed 46 defect structures with PBEsol, and then, with r²SCAN, the best at each charge that the defect held. A relaxation stops, often at its first step in the second functional, once it is predicted to gain under 4 meV more in the first or 8 meV in the second (16 after its first step), and that gain is counted. One that runs out of steps may have up to 50 meV left. The size correction (after Kumagai and Oba) uses a static permittivity of 9.9. Of the structures in PBEsol, 24 began from random distortions, at charges of +3, +2, +1 and 0. Where PBEsol left other forms near the best there, the lowest few were relaxed in r²SCAN too. Last, three in PBEsol began from the best structure of a nearby charge. That stage found no clearly lower state that is counted. Since the first supercell's size can decide between close structures, two more of them, at charges of +3 and +2, were relaxed in r²SCAN in a larger one too. No clearly lower state came of that.", "Only the nearest neighbours are listed, so longer bonds may be left out.", "Every value leaves out spin–orbit coupling, which in r²SCAN hardly changes the host's gap.", "The host was relaxed with its symmetry kept. On a coarser k-mesh that both codes took, VASP's gap with the supercell's PAW files differs from our DFT code's in HSE06 by +0.004 eV (+0.2%), and in DD-RSH-CAM by +0.025 eV (+1.0%).", "DD-RSH-CAM's share of exact exchange comes from the electronic permittivity in r²SCAN, and wasn't made self-consistent. Fitted to the screening in the random-phase approximation on r²SCAN's bands, its inverse range is 1.45 Å⁻¹.", "The search can still miss a lower structure. In 91 settled defects of a random sample, twelve further random starting structures at each charge that they held lowered the least energy at some Fermi level by over 0.1 eV in 11, in r²SCAN's first supercell. The median of those falls was 0.4 eV (17% of the gap), and the largest 1.9 eV. Counting unstable charges too, 27 of 424 states fell by over 0.1 eV. This record's values include no such further random structures.", "To scale any error here, 0.1 eV is 4.5% of this crystal's gap in HSE06. The tests and other runs of ours that the methods' notes cite mostly used earlier builds of the programs."], "on r²SCAN": ["Aligned by the mean electrostatic potential, HSE06's valence-band top lies 0.49 eV below r²SCAN's, and its conduction-band bottom 0.01 eV above r²SCAN's, whose gap is 1.72 eV with the supercell's settings. Unless it is said below, a deep level stays put while those edges move, so its depth changes by that edge's shift.", "With r²SCAN, VASP also relaxed the states that are stable or nearly so in a larger supercell, of 144 atoms whose images lie 12.7 Å apart, and corrected them likewise. That changed their energies by −0.14 eV at +3, −0.07 eV at +2, −0.03 eV at +1 and −0.04 eV at 0. The results include those changes, while the structures and the relaxation that follows a capture are the first cell's. Any other charge takes the change of the nearest one that was repeated. Counting from the valence-band top, the first cell alone gave (+3/+2) at 0.87 eV; (+2/+1) at 0.90 eV; (+1/0) at 2.09 eV.", "The level (+3/+1) takes more than one electron at once, but there the charge +2 lies 0.00 eV higher, so near that a negative U isn't shown.", "At a charge of +1, it has 2 Si at 1.62 to 1.68 Å, where C had 4 Si at 1.89 Å (of which 2 Si are now 2.64 to 2.67 Å away), and lies 1.0 Å off the site. At a charge of 0, with one unpaired electron and 55% of the atoms' spin on two Si, it has 2 Si at 1.61 to 1.67 Å, where C had 4 Si at 1.89 Å (of which 2 Si are now 2.52 Å away), and lies 0.9 Å off the site.", "At a charge of +3 the defect can capture an electron from the conduction-band bottom, which frees 1.28 eV. The atoms then move, by 1.3 amu^½ Å in mass-weighted distance, and give 0.59 eV to phonons, so the emission peaks at 0.69 eV. Of that relaxation, 0.10 eV is the correction for the cell's size, mostly for the ions' polarisation beyond it. The motion and its forces are only those within the cell. By the forces that set off that motion, the phonons' mean energy is 49 meV, and so the Huang–Rhys factor is 12. That makes the band 0.40 eV wide at half its height in the cold, and 0.47 eV at 300 K. The two states' parabolas cross 0.20 eV up, which is the classical barrier to capture without light. Any error in HSE06's gap passes into these energies. This capture is at the level (+3/+2), 0.95 eV above the valence-band top and 1.28 eV below the conduction-band bottom. That isn't among the levels above, since the state at a charge of +2 misses being stable by 0.00 eV where it comes nearest. In that state, with one unpaired electron and 47% of the atoms' spin on two Si, it has 2 Si at 1.72 to 1.77 Å, where C had 4 Si at 1.89 Å (of which 2 Si are now 2.52 to 2.55 Å away), and lies 0.7 Å off the site. Stiff modes rule the phonons' mean energy, so the Huang–Rhys factor is a lower bound. In our tests of an earlier version of this method in GaN, emission peaks were 0.15 to 0.9 eV too low, or 4 to 26% of its gap.", "H₂ is taken as no richer than at 1000 K and 1 bar, and all else is at 0 K.", "The size correction reaches 1.6 eV in the first supercell, so the energy at a charge of +3 is less sure.", "The chemical potentials rest on energies at 0 K in r²SCAN, by our DFT code, of the elements, the host and any competing phases, each relaxed within its symmetry and searched for lower magnetic states in small cells. Those phases were picked from lists of known and predicted crystals by earlier calculations and learned potentials' estimates, so one may have been missed. Unmeasured cells that seem to be only the host with a little of the guest weren't counted."], "on HSE06": ["Our DFT code then relaxed the perfect cell and five of the defect's structures in HSE06, on the same lattice. The perfect cell's atoms hardly moved. The valence-band top is the perfect cell's highest level, moved by HSE06's step from its k-point to the true top, and the gap of 2.2 eV is HSE06's by our DFT code.", "At each structure's end our DFT code searched for a lower electronic state, with the net spin free. The atoms were held in that search, so it can miss a state that is lower only once they have moved. For the states that count it found none more than 0.03 eV lower.", "With r²SCAN, VASP also relaxed the states that are stable or nearly so in a larger supercell, of 144 atoms whose images lie 12.7 Å apart, and corrected them likewise. That changed their energies by −0.14 eV at +3, −0.07 eV at +2, −0.03 eV at +1 and −0.04 eV at 0. HSE06 wasn't run in that cell, and its energies at those charges are given the same changes. Any other charge takes the change of the nearest one that was repeated.", "As the Fermi level rises through the gap, the defect's charge goes from +3 to +1, then 0. (+3/+1) lies 0.89 eV above the valence-band top and 1.34 eV below the conduction-band bottom. It takes more than one electron at once, but there the charge +2 lies 0.09 eV higher, so near that a negative U isn't shown. (+1/0) lies 2.04 eV above the valence-band top and 0.18 eV below the conduction-band bottom. No negative state was found to be stable in the gap (though the crossing (0/−1) lies only 0.41 eV inside the conduction band).", "Counting from the valence-band top, the study from r²SCAN's energies, in the same gap, has (+3/+1) at 0.94 eV; (+1/0) at 2.09 eV.", "At a charge of +3, it has 4 Si at 1.94 to 2.31 Å, where C had 4 Si at 1.89 Å. At a charge of +1, it has 2 Si at 1.61 to 1.68 Å, where C had 4 Si at 1.89 Å (of which 2 Si are now 2.68 Å away), and lies 1.0 Å off the site. At a charge of 0, with one unpaired electron and 40% of the atoms' spin on two Si, it has 2 Si at 1.61 to 1.67 Å, where C had 4 Si at 1.89 Å (of which 2 Si are now 2.53 Å away), and lies 0.9 Å off the site.", "The defect's own relaxation in HSE06 gained 0.00 eV at +3, 0.01 eV at +2, 0.01 eV at +1, 0.01 eV at 0 and 0.01 eV at −1.", "The following capture's numbers are only for information, and aren't settled, since one of its two states isn't counted as stable. At a charge of +3 the defect can capture an electron from the conduction-band bottom, which frees 1.25 eV. The atoms then move, by 1.3 amu^½ Å in mass-weighted distance, and give 0.54 eV to phonons, so the emission peaks at 0.71 eV. Of that relaxation, 0.10 eV is the correction for the cell's size, mostly for the ions' polarisation beyond it. The motion and its forces are only those within the cell. By the forces that set off that motion, the phonons' mean energy is 51 meV, and so the Huang–Rhys factor is 11. That makes the band 0.39 eV wide at half its height in the cold, and 0.45 eV at 300 K. The two states' parabolas cross 0.23 eV up, which is the classical barrier to capture without light. Any error in HSE06's gap passes into these energies. This capture is at the level (+3/+2), 0.98 eV above the valence-band top and 1.25 eV below the conduction-band bottom. That isn't among the levels above, since the state at a charge of +2 misses being stable by 0.09 eV where it comes nearest. In that state, with one unpaired electron and 43% of the atoms' spin on two Si, it has 2 Si at 1.70 to 1.77 Å, where C had 4 Si at 1.89 Å (of which 2 Si are now 2.56 to 2.59 Å away), and lies 0.7 Å off the site."], "on DD-RSH-CAM": ["Our DFT code then relaxed the perfect cell and six of the defect's structures in DD-RSH-CAM, on the same lattice. The perfect cell's atoms hardly moved. The valence-band top is the perfect cell's highest level, moved by DD-RSH-CAM's step from its k-point to the true top, and the gap of 2.4 eV is DD-RSH-CAM's by our DFT code. DD-RSH-CAM's share of exact exchange falls from 100% at short range to 15% at long range, which is the inverse of the crystal's electronic permittivity, and is half way between at 0.3 Å.", "At each structure's end our DFT code searched for a lower electronic state, with the net spin free. The atoms were held in that search, so it can miss a state that is lower only once they have moved. For the states that count it found none more than 0.03 eV lower.", "With r²SCAN, VASP also relaxed the states that are stable or nearly so in a larger supercell, of 144 atoms whose images lie 12.7 Å apart, and corrected them likewise. That changed their energies by −0.14 eV at +3, −0.07 eV at +2, −0.03 eV at +1 and −0.04 eV at 0. DD-RSH-CAM wasn't run in that cell, and its energies at those charges are given the same changes. Any other charge takes the change of the nearest one that was repeated.", "As the Fermi level rises through the gap, the defect's charge goes from +3 to +1, then 0. (+3/+1) lies 1.03 eV above the valence-band top and 1.41 eV below the conduction-band bottom. It takes more than one electron at once, but there the charge +2 lies 0.08 eV higher, so near that a negative U isn't shown. (+1/0) lies 2.19 eV above the valence-band top and 0.25 eV below the conduction-band bottom. No negative state was found to be stable in the gap (though the crossing (0/−1) lies only 0.31 eV inside the conduction band).", "Counting from the valence-band top, the study from r²SCAN's energies, in HSE06's gap of 2.2 eV, has (+3/+1) at 0.94 eV; (+1/0) at 2.09 eV. That puts (+3/+1) 1.28 eV and (+1/0) 0.14 eV below HSE06's conduction-band bottom.", "At a charge of +1, it has 2 Si at 1.61 to 1.68 Å, where C had 4 Si at 1.89 Å (of which 2 Si are now 2.68 Å away), and lies 1.0 Å off the site. At a charge of 0, with one unpaired electron and 39% of the atoms' spin on two Si, it has 2 Si at 1.61 to 1.67 Å, where C had 4 Si at 1.89 Å (of which 2 Si are now 2.53 Å away), and lies 0.9 Å off the site.", "The defect's own relaxation in DD-RSH-CAM gained 0.00 eV at +3, 0.01 eV at +2, 0.01 eV at +1, 0.01 eV at 0 and 0.01 eV at −1.", "The following capture's numbers are only for information, and aren't settled, since one of its two states isn't counted as stable. At a charge of +3 the defect can capture an electron from the conduction-band bottom, which frees 1.34 eV. Its luminescence isn't settled, since a carrier has a wide orbital, which in so small a cell gains too much by exchange with itself, so these numbers are only for information. The atoms then move, by 1.3 amu^½ Å in mass-weighted distance, and give 0.51 eV to phonons, so the emission peaks at 0.83 eV. Of that relaxation, 0.11 eV is the correction for the cell's size, mostly for the ions' polarisation beyond it. The motion and its forces are only those within the cell. By the forces that set off that motion, the phonons' mean energy is 47 meV, and so the Huang–Rhys factor is 11. That makes the band 0.36 eV wide at half its height in the cold, and 0.43 eV at 300 K. The two states' parabolas cross 0.34 eV up, which is the classical barrier to capture without light. Any error in DD-RSH-CAM's gap passes into these energies. This capture is at the level (+3/+2), 1.11 eV above the valence-band top and 1.34 eV below the conduction-band bottom. That isn't among the levels above, since the state at a charge of +2 misses being stable by 0.08 eV where it comes nearest. In that state, with one unpaired electron and 42% of the atoms' spin on two Si, it has 2 Si at 1.70 to 1.77 Å, where C had 4 Si at 1.89 Å (of which 2 Si are now 2.56 to 2.59 Å away), and lies 0.7 Å off the site."]}, "run_times": ["HSE06 single point, with a search for lower states, in our DFT code, 2 runs (72 atoms): 14 s each on one H200.", "HSE06 relaxation, with a search for lower states, in our DFT code (72 atoms): 11 s on one H100.", "HSE06 band edges of the host in our DFT code (2 atoms): 9 s on 16 vCPUs (AMD EPYC).", "HSE06 relaxation, with a search for lower states, in our DFT code, 5 runs (72 atoms): 163 to 804 s each on 8 vCPUs (AMD EPYC, Intel Xeon).", "DD-RSH-CAM single point, with a search for lower states, in our DFT code (72 atoms): 29 s on one H100.", "DD-RSH-CAM relaxation, with a search for lower states, in our DFT code (72 atoms): 14 s on one H100.", "DD-RSH-CAM band edges of the host in our DFT code (2 atoms): 8 s on 16 vCPUs (AMD EPYC).", "DD-RSH-CAM relaxation, with a search for lower states, in our DFT code, 2 runs (72 atoms): 22 to 25 s each on one H200.", "DD-RSH-CAM relaxation, with a search for lower states, in our DFT code, 4 runs (72 atoms): 255 to 441 s each on 8 vCPUs (AMD EPYC, Intel Xeon).", "DD-RSH-CAM single point, with a search for lower states, in our DFT code (72 atoms): 22 s on one H200.", "HSE06 single point of a reference in our DFT code, 2 runs (2 to 4 atoms): 5 to 26 s each on 8 vCPUs (AMD EPYC).", "r²SCAN single point, with a search for lower states, in our DFT code, 4 runs (72 atoms): 25 to 77 s each on 8 vCPUs (AMD EPYC, Intel Xeon).", "r²SCAN single point of a reference in our DFT code, 2 runs (2 to 4 atoms): 4 s each on 8 vCPUs (AMD EPYC).", "G₀W₀ of the host in our DFT code (2 atoms): 9 s on 16 vCPUs (Intel Xeon).", "G₀W₀ of a doped supercell in our DFT code, 2 runs (72 atoms): 27 to 28 s each on 16 vCPUs (Intel Xeon)."]}